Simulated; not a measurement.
{"formula": "Tb5Zr3Ni16As12", "space_group": "P-62m", "property": "relaxed structure and formation energy", "method": {"name": "r²SCAN", "program": "our DFT code", "known_error": "On compounds of trivalent lanthanides with 4f in the core in our tests, it missed measured volumes by 1.5% and five formation enthalpies by 0.1 eV per atom on average. Its competing phases and elements may have used any of our builds. Put on one zero, their energies agreed within 0.13 meV per atom in nine of ten, but about one magnetic run in fifty ended in another state."}, "notes": ["A learned potential took the relaxation's first steps, and DFT finished it. No distortion of lower symmetry was looked for, except any that an order of spins or orbitals brings, so the crystal may be unstable against one.", "The hull is built from a list of measured and predicted phases of these elements, in the same method. Most of those were relaxed by a learned potential and then loosely by DFT, which in a few left the potential's cell as it was.", "The states at the Fermi level are averaged over about 0.1 eV.", "A label such as Tb1 counts that element's sites, in the structure's order.", "Our list of phases has no other structure of this formula, so none was compared.", "Tb is calculated as trivalent, with its 4f electrons held in the core, so their moment and levels are left out. Its PAW file is pslibrary's, regenerated with an added f projector that was set by agreement with VASP.", "Holding 4f in the core leaves false steps in formation energy from one lanthanide to the next. The energy above the hull mostly cancels these steps. A frozen 4f shell overstates the lanthanides' contraction."], "values": {"formation_energy_eV_per_atom": -0.904, "energy_above_hull_meV_per_atom": 0, "band_gap_eV": 0.0, "states_at_fermi_level_per_eV_per_atom": 0.5, "unenhanced_sommerfeld_coefficient_mJ_per_K2_per_mol_of_atoms": 1.17, "density_g_per_cm3": 8.85, "volume_Å3_per_atom": 15.15, "magnetic_order_without_4f_moments": "none", "dimensions_of_bonding": 3, "is_polar": false, "nearest_neighbours_Å": {"Ni–As": 2.26, "Zr–As": 2.65, "Tb–As": 2.94}, "neighbours": {"Tb1": "6 As at 2.97 Å, 9 Ni (3 at 3.18 and 6 at 3.20 Å) and 3 Zr at 3.76 Å [TbAs₆ trigonal prism]", "Tb2": "6 As (2 at 2.94 and 4 at 3.03 Å) and 10 Ni at 3.07 to 3.31 Å [TbAs₆ trigonal prism; 2 more As at 3.77 Å]", "Zr": "5 As (1 at 2.65 and 4 at 2.78 Å), 8 Ni (2 at 2.76, 2 at 2.80 and 4 at 2.97 Å) and 2 Tb at 3.76 Å [1 more As at 3.22 Å]", "Ni1": "3 As at 2.26 Å and 6 Tb at 3.07 Å [NiAs₃ trigonal plane]", "Ni2": "4 As (2 at 2.31 and 2 at 2.40 Å), 2 Zr at 2.80 Å, 4 Ni at 2.82 Å and 2 Tb at 3.08 Å [NiAs₄ tetrahedron, angles 105 to 116°]", "Ni3": "4 As (1 at 2.33, 2 at 2.38 and 1 at 2.44 Å), 1 Zr at 2.76 Å, 4 Ni (2 at 2.80 and 2 at 2.82 Å) and 3 Tb (2 at 3.12 and 1 at 3.18 Å) [NiAs₄ tetrahedron]", "Ni4": "4 As (1 at 2.38, 1 at 2.41 and 2 at 2.51 Å), 3 Ni (1 at 2.64 and 2 at 2.80 Å), 2 Zr at 2.97 Å and 3 Tb (2 at 3.20 and 1 at 3.31 Å) [NiAs₄ tetrahedron, angles 103 to 117°]", "As1": "6 Ni (2 at 2.33 and 4 at 2.51 Å), 1 Zr at 2.65 Å and 2 Tb at 2.94 Å", "As2": "5 Ni (1 at 2.26, 2 at 2.31 and 2 at 2.44 Å) and 4 Tb at 3.03 Å", "As3": "5 Ni (3 at 2.38, 1 at 2.40 and 1 at 2.41 Å), 2 Zr at 2.78 Å and 2 Tb at 2.97 Å"}, "shortest_distances_of_other_pairs_Å": {"Tb–Tb": 3.92, "Zr–Zr": 3.92}, "lowest_mixture_of_other_formulas": [{"formula": "Tb6Ni20As13", "space_group": "P-6", "share_of_atoms": 0.464, "formation_energy_eV_per_atom": -0.743, "structure_is_by_analogy": true}, {"formula": "Zr3Ni7As4", "space_group": "C2/m", "share_of_atoms": 0.389, "formation_energy_eV_per_atom": -0.725, "structure_is_by_analogy": true}, {"formula": "TbAs", "space_group": "Fm-3m", "share_of_atoms": 0.135, "formation_energy_eV_per_atom": -1.825, "structure_is_from": "the Materials Project"}, {"formula": "Ni", "share_of_atoms": 0.012}], "energy_above_that_mixture_meV_per_atom": -31}, "structure": {"cell": {"a": 12.675, "c": 3.919}, "sites": [["Tb", "2c", "1/3", "2/3", 0], ["Tb", "3g", 0.1861, 0, 0.5], ["Zr", "3f", 0.5677, 0, 0], ["Ni", "1a", 0, 0, 0], ["Ni", "3g", 0.7249, 0, 0.5], ["Ni", "6j", 0.185, 0.8079, 0], ["Ni", "6k", 0.1201, 0.4856, 0.5], ["As", "3f", 0.3587, 0, 0], ["As", "3f", 0.8218, 0, 0], ["As", "6k", 0.1735, 0.6965, 0.5]], "relaxed_in": "r²SCAN", "before_relaxation": {"source": "a calculated one from the Materials Project", "space_group": "P-62m", "cell": {"a": 12.82, "c": 3.952}, "sites": [["Tb", "2c", "1/3", "2/3", 0], ["Tb", "3g", 0.1833, 0, 0.5], ["Zr", "3f", 0.5622, 0, 0], ["Ni", "1a", 0, 0, 0], ["Ni", "3g", 0.723, 0, 0.5], ["Ni", "6j", 0.1827, 0.8066, 0], ["Ni", "6k", 0.1207, 0.4816, 0.5], ["As", "3f", 0.3558, 0, 0], ["As", "3f", 0.8213, 0, 0], ["As", "6k", 0.1717, 0.693, 0.5]]}}, "notes_on_the_results": {"notes": ["Through its 6 As, Tb1 shares faces with 2 Tb, edges with 3 Zr and 9 Ni, and corners with 6 Zr and 12 Ni. Through its 6 As, Tb2 shares faces with 2 Tb, edges with 2 Tb and 10 Ni, and corners with 4 Tb (Tb–As–Tb 138°), 2 Zr and 12 Ni. Through its 5 As, Zr shares edges with 2 Tb, 2 Zr and 8 Ni, and corners with 6 Tb and 10 Ni. Through its 3 to 4 As, each Ni shares edges with 2 to 6 Tb, 0 to 2 Zr and 0 to 4 Ni, and corners with 0 to 8 Tb, 0 to 3 Zr and 8 to 12 Ni (Ni–As–Ni 103 to 141°).", "The formation energy is relative to hcp Tb (taken without spin, though weak 5d moments would lower that metal by about 20 meV per atom in r²SCAN with 4f frozen), ω-Zr (lower in r²SCAN than its usual form), ferromagnetic fcc Ni and black As (not its usual form).", "The relaxed crystal is itself among the listed phases, one from the Materials Project, and the Materials Project or the COD lists a sample in its space group.", "No lower state came from starting with parallel or opposed spins."]}, "run_times": {"relaxation_and_ground_state": ["The learned potential PET-OMat, first guess at the structure, which DFT may not use (36 atoms): 9 s on 4 vCPUs (AMD EPYC).", "Our DFT code, r²SCAN single point (36 atoms, 24 k-points, spin-polarised): 2.1 min on 4 vCPUs (Intel Xeon).", "Our DFT code, r²SCAN single point, 12 runs: from 13 s (36 atoms, 90 k-points, light settings) to 3.1 min (36 atoms, 81 k-points, spin-polarised, light settings) on 16 vCPUs, summing to 14 min.", "Our DFT code, r²SCAN relaxation (36 atoms, 90 k-points, 5 steps): 86 s on 16 vCPUs (Intel Xeon).", "Our DFT code, r²SCAN single point with band energies (36 atoms, 90 k-points, bands at 76 k-points): 1.8 min on 16 vCPUs (Intel Xeon).", "Together these used 4.8 vCPU-hours."]}}